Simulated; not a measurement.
{"formula": "Y4Pd12Cu", "space_group": "Im-3m", "property": "plasma frequency and Fermi velocity", "method": {"name": "r²SCAN", "program": "The DFT code and BoltzTraP2 26.3.1", "known_error": "In our tests on 28 metals, its plasma frequencies missed the measured ones by 13% in the median and were mostly too high, most of all in the magnets Fe and FeSn, at 1.7 and 2.6 times the measured."}, "notes": ["BoltzTraP2 interpolated the bands from 455 irreducible k-points. The sums over the Fermi surface are at 300 K, without spin–orbit coupling. The plasma frequency is Drude's, unscreened. All electrons are taken to have one mean free path λ, which isn't calculated. Correlations that make electrons heavier are left out."], "values": {"plasma_frequency_eV": 3.75, "rms_fermi_velocity_1e5_m_per_s": 6.15, "resistivity_times_mean_free_path_1e-16_ohm_m2": 22.7}, "structure": {"cell": {"a": 8.375}, "sites": [["Y", "8c", 0.25, 0.25, 0.25], ["Pd", "12d", 0.25, 0, 0.5], ["Pd", "12e", 0.2877, 0, 0], ["Cu", "2a", 0, 0, 0]], "relaxed_in": "r²SCAN", "starting_structure": "a calculated one from the Alexandria database"}, "ground_state": {"method": "r²SCAN", "program": "dft", "energy_above_hull_meV_per_atom": 29, "magnetic_order": "none"}, "notes_on_the_results": {"notes": ["On their own k-mesh, these sums have 0.25 states per eV and atom at the Fermi level."]}, "run_times": {"this_property": ["r²SCAN single point with band energies (17 atoms, 6×6×6 k-mesh, bands at 20 k-points): 35 s on 4 vCPUs (Intel Xeon).", "r²SCAN single point with band energies, 8 runs (17 atoms, 6×6×6 k-mesh): from 13 s (bands at 84 k-points) to 77 s (bands at 320 k-points) on 16 vCPUs, summing to 4.5 min.", "BoltzTraP2, band interpolation and Boltzmann transport, 5 runs (17 atoms, 5 bands): from 4 s (35 irreducible k-points) to 7 s (455 irreducible k-points) on 4 vCPUs (Intel Xeon), summing to 27 s.", "Together these used 76 vCPU-minutes."]}}